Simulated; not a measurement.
{"fragment": "Ru(CH3)Cp(CO)2", "formula": "RuC8H8O2", "covered_by": "(Cp)*, 3 in the cell, or 1.9 a nm²", "abbreviations": {"Cp": "cyclopentadienyl, C5H5"}, "face": "Ru(0001)", "about": "Part of a network of reactions for the thermal atomic layer deposition of Ru on itself. The slab was cut from the crystal at rev-vdW-DF2's lattice (a = 2.711, c = 4.276 Å), and is 6.4 Å thick, with its lowest 50% of atoms held. In rev-vdW-DF2's tests of this slab with Cl, CO and an adatom, a finer k-mesh than the energies' moved an energy of adsorption by up to 0.01 eV (0.5%), a wider cell (where the site was the same) by 0.01 eV (0.6%), and more held layers by 0.07 eV (3.3%), where the percentages are of those energies' mean size.", "method": "Plane-wave PAW DFT in our DFT code. rev-vdW-DF2 made the structures and vibrations, from starts that learned potentials proposed, and r²SCAN+rVV10, optB88-vdW and RPBE are single points on those structures. optB88-vdW is close kin to rev-vdW-DF2, so their agreement shows little. RPBE has no dispersion, so it binds large fragments too weakly, to the slab and to each other. A star marks what is adsorbed. Energies are electronic, with no zero-point energy unless they say so. PET-MAD ran with D3 dispersion. The slab is Ru100, with its lowest 50 atoms held, in a cell of 1.59 nm² by 27.5 Å, with a dipole correction. Its k-mesh is 2×2 shifted for structures and 3×3 shifted for energies, which are extrapolated from a Gaussian smearing of 0.2 eV. Each energy had a search for lower electronic states. rev-vdW-DF2's also tested for a magnet, and the other methods have spin only where it found one. In a bond or a structure the slab's atoms are marked (s) and the layer's (l), and z is from the slab's highest atom under the layer alone. Atoms count as bonded within 1.22 times the sum of their covalent radii plus 0.1 Å, and hollows of different stacking aren't told apart. Wavenumbers are with the slab held still, so by the reduced mass the stretch of a bond to one of its atoms is too low, by up to about half where that atom is much the lighter. The layer is held still too, so the stretch of a heavy atom's bond to one of its light atoms can be several times too low. The layer's copies are spectators, and whatever the equation names is added to them. Every structure has that same count, which stay whole on the slab but are arranged anew, and its energy is taken against the layer alone, as its own search arranged it, which needn't be the lowest way. What is added can squeeze the spectators into the rest of a small cell, which can cost more than on a wide face at this coverage. Only a metal atom that is added, bare or in a complex, may bond to spectators, and not if one of its ligands is their like. Any other bond to one counts as another species, and so as another step. Whether such a layer would form, or last at a process's temperature, isn't tested here.", "the_layer_alone_in_rev-vdW-DF2": {"copies_by_their_bonds": {"C to 1 Ru (×5)": 3}}, "known_errors": ["Against 9 binding energies of H, O and small molecules on Ru, Rh and Ir, derived from measurements, the mean absolute error was 0.33 eV (29% of the mean size) in rev-vdW-DF2, 0.49 (43%) in r²SCAN+rVV10, 0.33 (29%) in optB88-vdW and 0.29 (25%) in RPBE. In rev-vdW-DF2, all of them were too strong. RPBE's error is mostly that of NH₃ and two alkanes, which it binds too weakly or not at all. In rev-vdW-DF2, 7 differences between them of over 0.2 eV (0.61 on average) were 25% off, and 100% had the right sign. So rev-vdW-DF2 missed our pass mark (0.2 eV and 25%, with differences under 50% off and 85% right in sign). Trends between faces are barely tested. No measured case had a halogen, a precursor or a large ligand, or was on Mo or a compound.", "In all 26 whole reactions that were checked against tabulated enthalpies (of metal halides, carbonyls and RuO₄), all four methods put the way from the gaseous precursor to the film too far uphill, by a mean 1.6 to 1.9 eV a molecule (47% to 57% of the mean size). Their spread doesn't show this error, and how it's shared among the steps is unknown.", "That check is of clean faces. Among spectators only two values were checked, water's binding among O on Ru and CO's barrier to burning among O on Rh (with 0.44 of a layer, against the measured 0.5), and the mean absolute error was 0.18 eV (20% of the mean size) in rev-vdW-DF2, 0.33 (37%) in r²SCAN+rVV10, 0.18 (21%) in optB88-vdW and 0.27 (30%) in RPBE. These are too few for a pass.", "A lower arrangement may exist. A fragment that is no step's reactant has seldom had such a start.", "Of 161 random states and tops on covered faces, a search twice as long from another seed found one lower by over 0.1 eV for 29 (18%), by 1.12 eV at most, and only a higher one for 25. It found one for 1 of the 2 that had none.", "In 14 random cases with no spin in the narrower cells, VASP's r²SCAN+rVV10 gave the saddles' heights over their two ends within 0.008 eV of this program's on average (1.0% of their mean size), and 0.04 eV at worst."], "search": "The learned potential PET-MAD relaxed 56 starts, and then 32 changes to the lowest. The starts brought the free molecule down onto the layer or into a hole in it, or took its poses from the clean face, so a lower form may lie behind a barrier. Another learned potential relaxed the lowest again. DFT relaxed 5 of the proposed structures.", "reaction": "Ru(CH3)Cp(CO)2(g) → Ru(CH3)Cp(CO)2*", "its_energy_eV": {"covered": {"rev-vdW-DF2": -2.86, "r²SCAN+rVV10": -3.37, "optB88-vdW": -2.74, "RPBE": 0.12, "range": "3.49 eV, 154% of their mean size (0.63 eV without RPBE)", "signs": "differ, but only by RPBE's"}}, "entrance": "PET-MAD pressed the molecule through the layer onto the slab and lifted it off in several ways, and DFT relaxed only the highest point of the lowest one or two, with the height of its centre held and springs that keep its bonds from stretching far, which can raise it. A point whose layer then moved by over 0.8 Å is passed over, so the easiest way in may be lower. It lay 4.1 Å from the slab, and at -0.25 eV against the free molecule in rev-vdW-DF2. So no clear barrier over the gas was seen, but the potential may hide one further in.", "in_rev-vdW-DF2": {"bonded": "Ru to 3 Ru; C to 3 Ru (×2); O to 1 Ru (×2)", "bonds_to_the_slab_Å": {"Ru1–Ru(s)": [2.82, 2.84, 2.89], "C16–Ru(s)": [2.09, 2.19, 2.39], "O17–Ru(s)": [2.17], "C18–Ru(s)": [2.15, 2.17, 2.22], "O19–Ru(s)": [2.14]}, "own_bonds_Å": {"Ru1–C2": 2.18, "Ru1–C6": 2.36, "Ru1–C8": 2.34, "C6–C8": 1.43, "Ru1–C10": 2.25, "C8–C10": 1.42, "Ru1–C12": 2.24, "C10–C12": 1.45, "Ru1–C14": 2.32, "C6–C14": 1.43, "C12–C14": 1.42, "Ru1–C16": 1.99, "C16–O17": 1.26, "Ru1–C18": 2.0, "C18–O19": 1.27}, "bader_charge_e": -1.13, "bader_charges_e": {"Ru1": 0.7, "C2": -0.15, "C6": -0.12, "C8": -0.08, "C10": -0.1, "C12": -0.1, "C14": -0.09, "C16": 0.35, "O17": -1.08, "C18": 0.3, "O19": -1.07}, "work_function_eV": {"the_layer_alone": 3.97, "with_it": 3.77}, "wavenumbers_cm-1": "54 63 87 93 108 141 149 175 184 212 250 271 297 308 320 330 355 370 408 430 472 511 566 571 609 785 790 804 805 813 815 839 880 904 980 985 1036 1045 1105 1175 1231 1318 1333 1341 1363 1395 1398 1411 1425 2936 2967 3025 3057 3130 3133 3149 3160", "to_the_nearest_spectators_Å": ["H7–H(l) 2.18", "O19–H(l) 2.22", "O17–H(l) 2.28"], "structure_Å": "Ru1 0.00 0.00 2.37; C2 1.64 1.04 3.37; H3 1.20 1.81 4.02; H4 2.31 1.51 2.64; H5 2.20 0.30 3.95; C6 -1.92 -1.27 2.87; H7 -2.64 -1.71 2.17; C8 -0.79 -1.93 3.42; H9 -0.43 -2.92 3.13; C10 -0.17 -1.05 4.35; H11 0.71 -1.26 4.94; C12 -0.95 0.17 4.39; H13 -0.76 1.03 5.02; C14 -2.04 0.02 3.48; H15 -2.78 0.78 3.25; C16 -0.15 1.79 1.51; O17 -0.14 2.94 2.02; C18 1.56 -0.86 1.46; O19 2.57 -1.41 2.01; Ru(s) 0.14 -1.55 0.00; Ru(s) -1.27 0.87 0.00; Ru(s) 1.52 0.86 0.07; Ru(s) 0.16 3.24 -0.10; Ru(s) 2.91 -1.52 -0.11; H(l) -4.49 -0.64 2.60; H(l) 2.96 -3.54 2.49; H(l) 1.60 4.33 2.49"}, "notes": ["So that value says nothing of the layer's effect, and isn't given."], "run_times": ["a search for a fragment's layers with the learned potential PET-MAD (180 atoms): 3,117 s on 16 vCPUs (AMD EPYC).", "anneals by molecular dynamics, and relaxations with a learned potential, and not DFT (130 atoms): 112 s on one shared H100.", "relaxations with a learned potential, and not DFT, 2 runs (130 to 149 atoms): 1 to 2 s each on one shared H100.", "rev-vdW-DF2 relaxation of a slab in our DFT code, 9 runs (130 to 149 atoms): 353 to 3,995 s each on 16 vCPUs (AMD EPYC, Intel Xeon).", "rev-vdW-DF2 single point on a slab in our DFT code, with a search for lower electronic states, 3 runs (130 atoms): 64 to 2,526 s each on 16 vCPUs (AMD EPYC, Intel Xeon).", "a search for a fragment's poses with the learned potential PET-MAD (119 atoms): 1,992 s on 16 vCPUs (Intel Xeon).", "a search for a fragment's poses among spectators with the learned potential PET-MAD (149 atoms): 1,845 s on 16 vCPUs (AMD EPYC).", "r²SCAN+rVV10 single point on a slab in our DFT code, with a search for lower electronic states, 3 runs (130 to 149 atoms): 387 to 1,038 s each on 16 vCPUs (AMD EPYC, Intel Xeon).", "optB88-vdW single point on a slab in our DFT code, with a search for lower electronic states, 3 runs (130 to 149 atoms): 130 to 191 s each on 16 vCPUs (AMD EPYC, Intel Xeon).", "RPBE single point on a slab in our DFT code, with a search for lower electronic states, 3 runs (130 to 149 atoms): 87 to 257 s each on 16 vCPUs (AMD EPYC, Intel Xeon).", "a run of our DFT code that needed more memory, 2 runs (149 atoms): 376 to 1,195 s each on 16 vCPUs (AMD EPYC, Intel Xeon).", "rev-vdW-DF2 single point on a slab in our DFT code, with a search for lower electronic states, 2 runs (149 atoms): 454 to 694 s each on 32 vCPUs (AMD EPYC).", "rev-vdW-DF2 force constants of an adsorbate by finite differences in our DFT code, 4 runs (149 atoms): 1,305 to 1,841 s each on 16 vCPUs (AMD EPYC, Intel Xeon).", "rev-vdW-DF2 relaxation with a molecule's height held in our DFT code, with the learned potential PET-MAD choosing the steps, 2 runs (149 atoms): 298 to 1,181 s each on 16 vCPUs (AMD EPYC, Intel Xeon)."]}